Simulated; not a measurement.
{"formula": "YSbTe", "space_group": "I4/mmm", "property": "Bader charges", "method": {"name": "r²SCAN+rVV10, with Bader's analysis of the density", "program": "our DFT code", "known_error": "In our tests on over 100 crystals, our DFT code's and VASP's mean charges of an element differed by 0.01 e in the median, and by about 0.3 e at most, in perchlorates, where our DFT code's match a calculation with all the electrons."}, "notes": ["A Bader charge is not an oxidation state: in a salt it's usually smaller, and in an alloy it also counts how the atoms share the space.", "Our own script averages the atoms' charges, and gives any maximum of the density on a bond between two like atoms of a non-metal or metalloid to those atoms.", "Electrons between the atoms, as in an electride, count as an atom's unless the density has a maximum there.", "The values leave out spin–orbit coupling."], "caution": "The crystal's structure or ground state is in some doubt; see the notes after the results.", "values": {"mean_charges_e": {"Y": 1.78, "Sb": -0.56, "Te": -1.22}, "mean_basin_volumes_Å3": {"Y": 16.3, "Sb": 30.5, "Te": 37.4}}, "structure": {"cell": {"a": 4.248, "c": 18.658}, "sites": [["Y", "4e", 0, 0, 0.1393], ["Sb", "4c", 0, 0.5, 0], ["Te", "4e", 0, 0, 0.3113]], "relaxed_in": "r²SCAN+rVV10", "starting_structure": "a calculated one from the Alexandria database"}, "ground_state": {"method": "r²SCAN+rVV10", "program": "our DFT code", "energy_above_hull_meV_per_atom": 24, "magnetic_order": "none"}, "notes_on_the_results": {"notes": ["The remaining notes are on the crystal's structure and ground state.", "The crystal lies 24 meV per atom above another structure of this formula, one built by analogy with a form of LaSbTe, in space group Pnma."]}, "run_times": {"this_property": ["Our DFT code, r²SCAN+rVV10 single point with Bader charges (6 atoms, 512 k-points): 18 s on 4 vCPUs (Intel Xeon)."]}}